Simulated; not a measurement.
{"formula": "YNi2In5", "space_group": "Immm", "property": "electric field gradients and quadrupole couplings", "method": {"name": "r²SCAN", "program": "our DFT code", "known_error": "In our tests on 74 crystals, 83 quadrupole couplings of various elements lay typically 10% from the measured ones, and within 25% four times in five, though small ones can be far off."}, "notes": ["The gradients are for atoms at rest. Vzz is the tensor's principal value of largest size. A coupling is the size of eQVzz/h, for the isotope's tabulated quadrupole moment Q (Stone, IAEA, INDC(NDS)-0833, 2021). A site's number counts its element's sites in the structure's order.", "Spin–orbit coupling is left out, which can move the gradients at and beside In. In our tests it moved some heavy elements' by next to nothing, and Bi's in Bi₂Se₃ by over half.", "The gradient at Ni is less sure than the known error says. In our repeats of gradients over 0.3 × 10²¹ V/m² that passed our other checks, our DFT code's and VASP's sizes differed by over a quarter at 17 of 48 sites of Ni and 12 of 44 of Ir, against 4% of all others."], "caution": "Some of these results are doubtful; see the notes after them.", "structure": {"cell": {"a": 4.195, "b": 7.743, "c": 10.204}, "sites": [["Y", "2a", 0, 0, 0], ["Ni", "4j", 0.5, 0, 0.2506], ["In", "2d", 0.5, 0, 0.5], ["In", "8l", 0, 0.1969, 0.3447]], "relaxed_in": "r²SCAN", "starting_structure": "a calculated one from the Alexandria database"}, "values": {"sites": {"Y": {"Vzz_1e21_V_per_m2": 6.77, "asymmetry": 0.04}, "Ni": {"Vzz_1e21_V_per_m2": 0.32, "asymmetry": 0.09, "isotope": "61Ni", "quadrupole_coupling_size_MHz": 1.23, "highest_NQR_line_MHz": 0.618}, "In1": {"Vzz_1e21_V_per_m2": -17.8, "asymmetry": 0.07, "Vzz_axis": "along c (towards a neighbouring Ni)", "isotope": "115In", "quadrupole_coupling_size_MHz": 332, "highest_NQR_line_MHz": 55.4}, "In2": {"Vzz_1e21_V_per_m2": -8.07, "asymmetry": 0.83, "Vzz_axis": "along b", "isotope": "115In", "quadrupole_coupling_size_MHz": 151, "highest_NQR_line_MHz": 23.7}}}, "ground_state": {"method": "r²SCAN", "program": "our DFT code", "energy_above_hull_meV_per_atom": 103, "magnetic_order": "none"}, "notes_on_the_results": {"notes": ["By Löwdin's projections, In1's p orbital along the axis of Vzz holds 0.85 electrons, and the two across it 0.67 each on average; In2's p orbital along the axis of Vzz holds 0.82 electrons, and the two across it 0.72 each on average. These counts move charge from anions to cations, so they compare only between sites with like neighbours, and to about 0.03 electron. In our tests an imbalance of under 0.2 electron followed the gradient poorly.", "At Y and Ni, a coarser mesh of k-points may change the gradient by up to a quarter, or by 0.04 × 10²¹ V/m² where it is small.", "Where the asymmetry is near 1, Vzz's sign and axis say little."]}, "run_times": {"this_property": ["Our DFT code, r²SCAN single point with electric field gradients, 2 runs (8 atoms): 9 s (1,215 k-points) and 25 s (2,400 k-points) on 16 vCPUs.", "Our DFT code, r²SCAN single point (8 atoms, 540 k-points): 39 s on 4 vCPUs (Intel Xeon).", "Together these used 12 vCPU-minutes."]}}